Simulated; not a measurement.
{"formula": "IrPtSn2", "space_group": "P-3m1", "property": "optical response and colour of a metal", "method": {"name": "r²SCAN", "program": "dft", "known_error": "In our tests on 21 metals, its reflectance near 633 nm missed the measured one by 4 percentage points in the median, but by 19 to 28 in copper, TiN and AuAl₂, and in an earlier test by 38 in VN."}, "notes": ["The spectrum is that of independent particles, without local fields or spin–orbit coupling. The free electrons' damping isn't calculated, but taken as 0.1 eV. The transitions between bands are smeared by 0.1 eV, and their lifetimes, which would smooth peaks and dips, are left out.", "A reflectance is a flat surface's at normal incidence, and the colour is that of its mirror reflection in daylight. They and ε are means over polarisations. The film is free-standing and has that mean ε, and the sunlight is AM1.5G. The sphere is far smaller than the wavelength, and a value for a range is a mean over photon energy.", "The lowest plasmon is taken as the first energy at which ε₁ rises through zero with an ε₂ under 2, or under 5 if that zero is sharp. The strongest peak of energy loss can lie far higher. Over 8 eV ε₁ often grazes zero, so the plasmon can be many eV wide, and another zero could have counted. Its energy hasn't been tested against measurement."], "values": {"unscreened_plasma_energy_of_free_electrons_eV": 7.07, "least_unscreened_plasma_energy_over_polarisations_eV": 5.57, "polarisation_of_plasmon_and_onset": "across c", "lowest_plasmon_eV": 15.38, "interband_onset_eV": null, "reflectance_percent": {"450 nm": 45, "550 nm": 54, "633 nm": 57, "650 nm": 58}, "permittivity_at_633_nm": {"ε1": -8.1, "ε2": 14}, "interband_ε2": {"0.5 eV": 7.5, "0.75 eV": 5.6, "1 eV": 6.4, "1.25 eV": 14, "1.5 eV": 24, "2 eV": 13, "3 eV": 9.0, "5 eV": 11}, "plasmonic_quality_−ε1/ε2_at_633_nm": 0.56, "colour_CIELAB": {"L*": 79, "a*": 0, "b*": 8, "C*": 8}, "sunlight_absorbed_by_an_opaque_piece_percent": 37, "daylight_through_a_10_nm_film_percent": 35, "width_of_hyperbolic_range_eV": 0.0, "absorption_of_a_small_sphere_in_water_um2_per_um3": {"400 to 700 nm": 19, "700 to 1350 nm": 7.3}, "mean_interband_ε2_from_800_to_2500_nm": 11}, "structure": {"cell": {"a": 4.062, "c": 5.556}, "sites": [["Ir", "1a", 0, 0, 0], ["Pt", "1b", 0, 0, 0.5], ["Sn", "2d", "1/3", "2/3", 0.2408]], "relaxed_in": "r²SCAN", "starting_structure": "a calculated one from the Open Quantum Materials Database"}, "ground_state": {"method": "r²SCAN", "program": "dft", "energy_above_hull_meV_per_atom": 0, "magnetic_order": "none"}, "notes_on_the_results": {"notes": ["The free electrons' plasma energy is 7.07 eV (7.7 across c and 5.6 along c). The plasmon is given for light polarised across c, where the crystal conducts best. That polarisation's ε₁ first rises through zero at 3.82 eV, but with an ε₂ of 6.8 that is too damped to count as a plasmon. The lowest zero that is sharp, or has little loss, is the plasmon at 15.38 eV.", "Up to 8 eV, the mean ε₂ of the transitions between bands has local peaks of 24 at 1.5 eV and 12 at 5.2 eV. For light polarised across c, the ε₂ of the transitions between bands is already over 1 at 0.3 eV, the lowest energy that is looked at, so no onset is given. A clear window, in which it stays under 1 just above the plasmon, is looked for only where the plasmon lies under 5 eV.", "At 633 nm, by axis, ε is −13 + 18i across c and 2.0 + 7.9i along c. Depending on the polarisation, it reflects 69% across c and 34% along c, a contrast of 35 points.", "Between 0.5 and 5 eV, a small sphere of it in water absorbs with its most prominent peak at 3.63 eV, where its cross-section for each volume is 41 μm² per μm³ and ε is −1.2 + 6.9i for the polarisation that absorbs most. The sphere's plasmon needs ε₁ near −3.5 and a small ε₂.", "From 1.62 eV to 3.82 eV, ε₁ is negative for one polarisation and positive for another, and that is the widest of several such stretches. But to count as hyperbolic it has to be larger in size than ε₂ in both, and no such range is 0.05 eV wide. Within that stretch it comes nearest at 2.39 eV, where ε is −8.5 + 11i across c and 5.3 + 6.7i along c."]}, "run_times": {"this_property": ["r²SCAN single point with independent-particle optics (4 atoms, 864 k-points, 34 empty bands, k·p interpolation between the k-points): 8.6 min on 4 vCPUs (AMD EPYC)."]}}